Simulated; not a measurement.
{"formula": "LaCo2GaC", "space_group": "Cmcm", "property": "magnetocrystalline anisotropy and orbital moments", "method": {"name": "r²SCAN with spin–orbit coupling, in the projected form, by second variation, summed by tetrahedra, without the spins' canting", "program": "dft", "known_error": "On 20 ferromagnetic metals in our tests, given their measured structures and orders, it had the measured easy direction for 16 and the anisotropy constant within a factor of two for 10, but another order can reverse its sign. r²SCAN has no unique form for spins that can tilt. On 60 random magnets with small cells, in the DFT code but with smearing, older PAW data and coarser k-meshes, the spin–orbit part in its multicollinear form, which we trust less, differed from the projected form's by a median of 21%, and had the other sign for 6."}, "notes": ["The anisotropy is for 0 K, and includes the dipolar energy. We haven't tested the orbital moments against measurements.", "The remaining notes are on the crystal's structure and ground state.", "r²SCAN puts the magnetic metals Cr, Fe and Co too low in energy beside many of their compounds, so one that has been made can seem unstable, most of all where that element is among its competing phases.", "r²SCAN can give a metal moments that are too large, or that the real one lacks, and can choose the wrong order."], "values": {"anisotropy_constant_MJ_per_m3": 0.27, "anisotropy_energy_meV_per_magnetic_atom": 0.065, "easy_axis": "b", "hard_axis": "c", "direction_is_clear_of_the_k_point_error": true, "orbital_moments_μB": {"spins along b": {"La": -0.003, "Co": 0.06, "Ga": -0.002}, "spins along a": {"La": -0.001, "Co": 0.047, "Ga": -0.002}}}, "structure": {"cell": {"a": 4.116, "b": 10.789, "c": 6.831}, "sites": [["La", "4c", 0, 0.4408, 0.25], ["Co", "8f", 0, 0.1576, 0.0692], ["Ga", "4c", 0, 0.7257, 0.25], ["C", "4a", 0, 0, 0]], "relaxed_in": "r²SCAN", "starting_structure": "a calculated one from the Alexandria database"}, "ground_state": {"method": "r²SCAN", "program": "dft", "energy_above_hull_meV_per_atom": 136, "magnetic_order": "antiferromagnetic"}, "notes_on_the_results": {"notes": ["In the calculated order, spins are parallel out to 3.02 Å, and opposed in all of the Co–Co pairs at 3.53 Å and in none at 4.12 Å. The real crystal's pattern can be another.", "Spin–orbit coupling is added to the collinear state by second variation. In r²SCAN the spin moments within atomic spheres are Co ±1.04, Ga ±0.05 μB.", "The easiest direction is b. Spins along a cost 0.065 meV per magnetic atom more, and along c, the hardest, 0.115. The barrier between the first two is K = 0.275 MJ/m³, to within about 0.027 from the k-points and how they are summed.", "In meV per magnetic atom, the energy along a less that along b is made of +0.075 from spin–orbit coupling in second variation with smearing, +0.000 from removing the smearing and −0.010 from the dipolar fields between the atoms (without a sample's shape). Half the change in each element's spin–orbit energy is La −0.023, Co +0.077, Ga +0.021, C −0.001. That splits what two elements cause together equally between them, and would add up to the first part if second order were exact.", "Orbital moments are means over a site's atoms, projected on orthogonalised (Löwdin) atomic orbitals, in second variation, and positive where parallel to the atom's spin.", "The dipolar part is summed over the spin density of the run without spin–orbit coupling. It leaves out each atom's field on itself, taking an atom to be all the points that lie nearest to it. With touching spheres as the atoms, it would be −0.011 meV per magnetic atom, in place of −0.010.", "In its projected form, r²SCAN sees the spin density only along the direction that is being tested, so a tilt of the spins away from that direction has no exchange field. Symmetry lets the spins cant when they lie along some of these directions. The projected form leaves out the energy of that canting, which can exceed the whole anisotropy, and reverse its sign.", "The finest k-mesh has 1,296 points. The directions' energies are summed on it by tetrahedra, which have no smearing but converge more slowly with the k-mesh. The density, the spin and orbital moments and the elements' shares have a Gaussian smearing of 0.1 eV. The PAW data and the cutoff, of 561 eV, are the defaults of the DFT code."]}, "run_times": {"this_property": ["r²SCAN single point (20 atoms, 162 k-points, spin-polarised): 39 s on 8 vCPUs (Intel Xeon).", "NumPy and SciPy, dipolar sum over the spin density: 9 s on 8 vCPUs (Intel Xeon).", "r²SCAN single point with force-theorem magnetic anisotropy, continued from the converged state (20 atoms, 162 k-points, 1,296-point k-mesh for the non-self-consistent bands, spin-polarised): 9.2 min on 8 vCPUs (Intel Xeon).", "Together these used 80 vCPU-minutes."]}}